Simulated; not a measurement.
{"material": "amorphous SiO₂/largely crystalline HfO₂ with an oxide layer of 50% Be and 50% Y", "family": "dipole layers between amorphous silica and largely crystalline hafnia", "design": {"dopant": "Be", "codopant": "Y", "share": 50}, "added_cations_1e14_per_cm2": {"Be": 3.63, "Y": 3.63}, "method": "Learned potentials made this structure. NEP89 quenched the two films, and PET-MAD relaxed them, and then, with every mass set to 25 u, melted the middle of the stack at 5000 K, held it at 3200 K for 4.5 ps, cooled it to 1400 K in 9 ps and then to 100 K, and relaxed it. r²SCAN at 500 eV (PAW, Γ point, dipole correction) then relaxed it for up to 12 steps, towards 0.12 eV/Å. Atoms tagged 0 stayed where the potentials put them, and those tagged 2 moved as one body. The undoped stacks' and crystalline oxides' values were calculated beforehand in the DFT code, with the same PAW files. A threshold shift is the vacuum step of a blank, which is the same stack with a layer of HfO₂, less this stack's.", "check_against_measurements": "This method missed its check: for six elements, differences between mean shifts were 0.32 V off, where 0.25 was allowed and predicting no change gives 0.44. That supports a large change's direction, and not its size. The other quantities are unchecked. No measured shift was compared for Be. Measured with Y alone, in other stacks: −0.14 V for 0.1 nm of its oxide, and −0.22 V for 0.7 nm (Zheng et al., IEEE Transactions on Electron Devices, 2022).", "limits": "There is no silicon channel, gate metal or fixed charge, and the layer was put at the interface by hand. The potentials have no explicit long-range electrostatics. PET-MAD's energies favour large dipoles more than r²SCAN's do, so it probably exaggerates differences between layers. The slab's free faces can set its gap. The melt's height is fixed by an assumed volume for each oxide, which the added thickness mostly repeats.", "note": "This is one small glass. Its step scatters from glass to glass by 0.6 to 1.2 V, depending on the layer, so only the mean of many is a prediction. A state's shares are as the DFT code divides it among the atoms, and another division would give other shares.", "zero_of_the_shifts": "The blank only adds HfO₂ to HfO₂, which should shift nothing, yet its vacuum step lies 0.26 ± 0.05 V from that of the stack with no layer, for an unknown cause. So the zero of these shifts is unsure by about that much, and those from the blank were mostly more negative than the measured ones. This layer's mean shift is negative from the blank and positive from the stack with no layer, so the calculation doesn't show which way it moves a threshold.", "threshold_shift_of_all_cells_V": {"mean": -0.148, "standard_error": 0.07, "cells": 128, "mean_from_the_stack_with_no_layer": 0.117}, "r2SCAN": {"vacuum_step_hafnia_less_silica_eV": -2.174, "slab_gap_eV": 3.606, "highest_filled_state_shares": {"Si": 0.03, "O": 0.95, "Hf": 0.0, "Y": 0.02, "Be": 0.0}, "lowest_empty_state_shares": {"Si": 0.01, "O": 0.48, "Hf": 0.51, "Y": 0.01, "Be": 0.0}, "threshold_shift_V": 0.778, "largest_force_left_eV_per_angstrom": 0.049, "dopants": {"Be": {"effective_coordination_number": 3.07, "oxygen_bond_angstrom": 1.565, "share_of_its_oxygens_on_Si": 0.75, "share_of_its_oxygens_on_Hf": 0.42}, "Y": {"effective_coordination_number": 5.04, "oxygen_bond_angstrom": 2.25, "share_of_its_oxygens_on_Si": 0.45, "share_of_its_oxygens_on_Hf": 0.64}}, "Si_O_Si_bridges": 40, "oxygens_on_one_Si": 16, "O_O_bonds": 0}, "structure_from_the_learned_potentials": {"cell_angstrom": [10.5, 10.5, 28.0], "elements": "Si O O Si O O O O O O O O O O Si O O O O Si O Si O Si O O O Si O O Si O Si Si O O O O O Si O O Si Si Si Si Si O O O O O O Si Si O O O Si Si Si Si O O O O O O Si Si O O O O Hf O O Hf Hf O O Hf O O O O O Hf Hf O O Hf Hf O O Hf O O O O O Hf O O O Hf Hf Hf O O Hf O O O Hf O O O O O O O O Hf O Hf Hf Hf Hf O O O O O O O O Hf Hf Hf Hf O O O O Y Be Y Be O O O Be O O O Y O Be O Y O", "tags": "100111110011010010000000101011011001100100010100000110010011110011111001221221222221111112221121211121212221121212221122112211212111221212221111111111111111111111", "positions_angstrom": [[6.172, 5.46, 9.682], [6.033, 1.217, 6.263], [3.886, 8.082, 8.579], [4.66, 5.215, 12.058], [1.508, 3.262, 12.14], [10.482, 5.401, 9.567], [10.417, 0.069, 9.644], [6.724, 3.994, 10.262], [4.447, 2.524, 7.989], [1.002, 2.716, 5.226], [3.868, 9.508, 13.192], [8.272, 2.191, 11.679], [8.086, 0.843, 7.948], [1.335, 8.084, 9.638], [3.244, 1.565, 8.519], [6.092, 9.52, 7.795], [4.118, 3.645, 11.992], [9.304, 9.105, 7.998], [6.905, 5.936, 5.991], [1.547, 9.244, 5.83], [5.449, 5.414, 8.242], [9.769, 4.477, 8.458], [0.288, 3.91, 7.358], [2.596, 6.413, 5.953], [6.324, 0.515, 12.132], [10.462, 9.365, 5.55], [7.993, 9.978, 10.339], [6.982, 0.121, 6.965], [5.95, 5.434, 12.981], [4.868, 5.772, 10.584], [2.14, 1.703, 5.841], [1.888, 3.075, 14.747], [3.157, 3.657, 15.548], [4.805, 9.402, 8.766], [7.857, 9.764, 5.897], [9.039, 3.318, 9.382], [3.378, 6.118, 12.549], [8.753, 5.523, 7.768], [1.642, 5.239, 5.355], [2.922, 2.63, 11.569], [5.622, 3.816, 6.09], [9.032, 7.354, 5.934], [8.516, 5.862, 6.204], [7.731, 1.098, 12.743], [4.952, 2.414, 6.439], [0.705, 9.365, 10.445], [9.152, 8.893, 6.362], [4.192, 6.049, 5.933], [2.104, 0.169, 5.289], [2.278, 7.878, 5.248], [9.487, 4.816, 5.343], [2.869, 2.12, 10.034], [3.22, 1.329, 12.55], [5.515, 5.344, 6.606], [2.284, 7.912, 8.33], [5.269, 9.546, 10.269], [2.138, 6.531, 7.508], [2.01, 1.713, 7.477], [8.902, 10.334, 9.016], [2.603, 6.146, 13.937], [0.953, 3.778, 13.578], [8.203, 3.54, 10.769], [3.814, 0.082, 8.357], [1.738, 9.137, 7.433], [9.942, 3.494, 14.02], [10.12, 8.644, 11.403], [7.331, 6.529, 9.809], [7.29, 1.561, 14.233], [2.548, 10.304, 12.681], [0.465, 4.179, 5.768], [3.65, 2.209, 5.491], [3.455, 5.152, 14.964], [7.255, 10.069, 22.708], [2.007, 3.058, 22.725], [7.06, 8.299, 18.572], [2.007, 10.062, 22.713], [4.45, 6.555, 22.774], [1.705, 8.311, 18.503], [5.879, 3.058, 21.234], [9.694, 3.062, 22.771], [7.254, 3.065, 22.701], [0.634, 10.063, 21.241], [9.696, 6.565, 22.765], [0.604, 4.672, 16.832], [8.611, 4.273, 17.088], [1.362, 10.302, 13.765], [1.186, 3.053, 19.095], [1.262, 10.381, 15.724], [7.356, 5.02, 18.528], [2.006, 6.565, 22.724], [4.45, 3.053, 22.769], [0.636, 3.064, 21.25], [1.73, 4.951, 18.456], [7.858, 7.899, 12.279], [10.019, 4.813, 20.956], [4.802, 10.272, 17.16], [2.043, 8.31, 20.761], [0.803, 10.1, 19.163], [6.072, 10.121, 19.144], [0.647, 6.554, 19.105], [7.291, 8.312, 20.756], [8.048, 10.156, 15.377], [10.018, 8.314, 20.95], [5.883, 4.89, 17.118], [2.046, 4.815, 20.768], [8.549, 8.313, 22.338], [3.299, 1.305, 22.346], [7.515, 1.114, 18.638], [6.418, 3.09, 19.04], [7.293, 4.82, 20.752], [2.105, 1.14, 18.719], [4.45, 10.055, 22.772], [9.212, 1.978, 18.276], [9.696, 10.063, 22.764], [8.546, 1.313, 22.335], [7.29, 1.314, 20.75], [4.013, 1.579, 18.213], [6.102, 6.539, 19.17], [10.018, 1.316, 20.951], [4.763, 1.306, 20.95], [2.892, 6.644, 17.939], [5.275, 7.533, 14.608], [4.768, 4.809, 20.959], [3.298, 8.305, 22.347], [1.323, 1.565, 16.926], [5.155, 2.997, 17.394], [8.546, 4.813, 22.338], [10.049, 2.722, 16.715], [5.88, 10.059, 21.239], [8.047, 9.877, 17.541], [3.363, 0.034, 15.755], [1.968, 9.995, 11.224], [2.043, 1.318, 20.762], [4.766, 8.307, 20.956], [6.021, 10.07, 15.406], [7.256, 6.564, 22.717], [8.432, 5.606, 14.377], [0.637, 6.564, 21.247], [5.885, 6.559, 21.244], [3.302, 4.806, 22.352], [7.062, 6.989, 13.778], [5.492, 8.354, 17.344], [6.334, 1.428, 17.041], [3.216, 3.959, 17.169], [8.672, 10.311, 13.111], [9.218, 6.67, 10.672], [6.486, 10.125, 10.853], [5.066, 0.903, 14.022], [4.017, 8.281, 14.11], [4.473, 2.728, 15.385], [9.768, 0.839, 15.713], [2.695, 7.57, 14.645], [8.742, 9.18, 11.988], [1.15, 5.426, 13.756], [0.856, 8.68, 16.704], [3.155, 9.699, 18.287], [9.491, 6.237, 16.2], [8.247, 8.168, 15.177], [8.903, 4.509, 13.399], [8.781, 4.686, 11.832], [4.553, 6.575, 16.549], [8.323, 6.799, 17.946]]}, "structure_after_r2SCAN": {"cell_angstrom": [10.5, 10.5, 28.0], "elements": "Si O O Si O O O O O O O O O O Si O O O O Si O Si O Si O O O Si O O Si O Si Si O O O O O Si O O Si Si Si Si Si O O O O O O Si Si O O O Si Si Si Si O O O O O O Si Si O O O O Hf O O Hf Hf O O Hf O O O O O Hf Hf O O Hf Hf O O Hf O O O O O Hf O O O Hf Hf Hf O O Hf O O O Hf O O O O O O O O Hf O Hf Hf Hf Hf O O O O O O O O Hf Hf Hf Hf O O O O Y Be Y Be O O O Be O O O Y O Be O Y O", "tags": "100111110011010010000000101011011001100100010100000110010011110011111001221221222221111112221121211121212221121212221122112211212111221212221111111111111111111111", "positions_angstrom": [[6.179, 5.489, 9.667], [6.033, 1.217, 6.263], [3.886, 8.082, 8.579], [4.6, 5.306, 12.007], [1.408, 3.368, 12.033], [10.488, 5.396, 9.563], [10.417, 0.108, 9.608], [6.711, 4.023, 10.262], [4.447, 2.524, 7.989], [1.002, 2.716, 5.226], [3.852, 9.648, 13.084], [8.325, 2.242, 11.621], [8.086, 0.843, 7.948], [1.303, 8.078, 9.623], [3.244, 1.565, 8.519], [6.092, 9.52, 7.795], [4.031, 3.745, 11.95], [9.304, 9.105, 7.998], [6.905, 5.936, 5.991], [1.547, 9.244, 5.83], [5.449, 5.414, 8.242], [9.769, 4.477, 8.458], [0.288, 3.91, 7.358], [2.596, 6.413, 5.953], [6.298, 0.641, 12.022], [10.462, 9.365, 5.55], [8.001, 9.999, 10.325], [6.982, 0.121, 6.965], [5.873, 5.49, 12.961], [4.877, 5.851, 10.548], [2.14, 1.703, 5.841], [1.857, 3.218, 14.615], [3.127, 3.814, 15.406], [4.805, 9.402, 8.766], [7.857, 9.764, 5.897], [9.018, 3.325, 9.349], [3.308, 6.229, 12.42], [8.753, 5.523, 7.768], [1.642, 5.239, 5.355], [2.84, 2.736, 11.504], [5.622, 3.816, 6.09], [9.032, 7.354, 5.934], [8.516, 5.862, 6.204], [7.71, 1.179, 12.652], [4.952, 2.414, 6.439], [0.701, 9.395, 10.396], [9.152, 8.893, 6.362], [4.192, 6.049, 5.933], [2.104, 0.169, 5.289], [2.278, 7.878, 5.248], [9.487, 4.816, 5.343], [2.83, 2.171, 9.998], [3.127, 1.446, 12.493], [5.515, 5.344, 6.606], [2.284, 7.912, 8.33], [5.276, 9.532, 10.266], [2.138, 6.531, 7.508], [2.01, 1.713, 7.477], [8.908, 10.347, 8.996], [2.523, 6.296, 13.8], [0.895, 3.912, 13.472], [8.205, 3.593, 10.732], [3.814, 0.082, 8.357], [1.738, 9.137, 7.433], [9.901, 3.609, 14.008], [10.115, 8.71, 11.378], [7.347, 6.544, 9.779], [7.27, 1.68, 14.128], [2.514, 10.4, 12.576], [0.465, 4.179, 5.768], [3.65, 2.209, 5.491], [3.373, 5.319, 14.839], [7.269, 10.233, 22.522], [2.022, 3.222, 22.539], [7.019, 8.456, 18.393], [2.022, 10.227, 22.527], [4.465, 6.719, 22.588], [1.656, 8.463, 18.32], [5.894, 3.222, 21.048], [9.709, 3.226, 22.585], [7.269, 3.23, 22.515], [0.649, 10.228, 21.055], [9.711, 6.729, 22.579], [0.589, 4.816, 16.64], [8.6, 4.471, 16.89], [1.294, 10.381, 13.617], [1.172, 3.217, 18.942], [1.205, 10.513, 15.565], [7.351, 5.183, 18.322], [2.021, 6.729, 22.538], [4.465, 3.217, 22.583], [0.651, 3.228, 21.064], [1.685, 5.108, 18.26], [7.81, 7.971, 12.171], [10.034, 4.977, 20.77], [4.75, 10.428, 16.996], [2.058, 8.475, 20.575], [0.763, 10.268, 18.98], [6.059, 10.284, 18.967], [0.612, 6.709, 18.926], [7.306, 8.476, 20.57], [7.992, 10.27, 15.239], [10.032, 8.478, 20.764], [5.87, 5.038, 16.943], [2.061, 4.98, 20.582], [8.564, 8.477, 22.152], [3.313, 1.47, 22.16], [7.501, 1.282, 18.444], [6.41, 3.25, 18.861], [7.307, 4.985, 20.566], [2.052, 1.318, 18.524], [4.464, 10.22, 22.586], [9.153, 2.149, 17.97], [9.71, 10.227, 22.578], [8.56, 1.477, 22.149], [7.304, 1.478, 20.564], [3.972, 1.734, 18.046], [6.082, 6.695, 18.989], [10.033, 1.48, 20.765], [4.778, 1.47, 20.764], [2.84, 6.806, 17.75], [5.218, 7.662, 14.48], [4.783, 4.973, 20.773], [3.313, 8.469, 22.161], [1.251, 1.74, 16.741], [5.132, 3.145, 17.234], [8.561, 4.977, 22.152], [10.0, 2.889, 16.395], [5.895, 10.223, 21.053], [8.024, 10.031, 17.37], [3.307, 0.214, 15.595], [1.991, 10.041, 11.113], [2.057, 1.482, 20.576], [4.781, 8.471, 20.77], [5.96, 10.209, 15.254], [7.271, 6.728, 22.532], [8.401, 5.741, 14.261], [0.652, 6.728, 21.061], [5.9, 6.723, 21.058], [3.316, 4.97, 22.166], [7.005, 7.088, 13.664], [5.436, 8.512, 17.198], [6.297, 1.58, 16.865], [3.196, 4.108, 17.025], [8.6, 10.362, 13.023], [9.248, 6.736, 10.584], [6.48, 10.157, 10.815], [5.018, 1.065, 13.88], [3.972, 8.407, 13.972], [4.448, 2.902, 15.222], [9.745, 0.943, 15.494], [2.62, 7.731, 14.475], [8.695, 9.252, 11.867], [1.069, 5.559, 13.622], [0.776, 8.806, 16.533], [3.085, 9.856, 18.086], [9.485, 6.444, 16.036], [8.162, 8.277, 15.061], [8.852, 4.613, 13.338], [8.78, 4.746, 11.781], [4.536, 6.714, 16.414], [8.291, 6.972, 17.772]]}, "run_times": ["melt and quench of 2 cells with the learned potential PET-MAD, 64 runs (162 atoms): 2,547 to 5,842 s each on 4 vCPUs (AMD EPYC, Intel Xeon).", "r²SCAN relaxation, 128 runs (162 atoms): 96 to 943 s each on 16 vCPUs (AMD EPYC, Intel Xeon).", "HSE06 single point, 4 runs (162 atoms): 410 to 901 s each on 16 vCPUs (AMD EPYC, Intel Xeon)."]}